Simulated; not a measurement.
{"material": "amorphous Ba₀.₆Hf₀.₄O₁.₄ on GaN", "family": "amorphous insulators on GaN and silicon carbide", "design": {"channel": "GaN", "host": "Ba", "guest": "Hf", "share": 0.4, "nitrogen": 0}, "what": "one cell of amorphous Ba₀.₆Hf₀.₄O₁.₄", "formula": "Ba24Hf16O56", "method": "Quenched from the melt with the learned potential PET-MAD, which also gave the vibrations, and relaxed with its cell in r²SCAN (our DFT code). The gap with vibrations is from one snapshot, so its difference from the gap at rest is noisy. A gap is at Γ. It passes over one filled level for every 20 anions, and up to as many empty ones that are spread over fewer than ten atoms. The optical permittivity is from r²SCAN in VASP.", "check_against_measurements": {"summary": "Barriers for holes were compared with 18 photoemission values from three groups, mostly of simple oxides on GaN. A change of insulator within one group's values was 0.63 eV off, against 1.03 eV for predicting no change, but among the metal oxides alone it was hardly better than predicting no change. Barriers for electrons failed the same check (1.6 eV off, no better than no change), and oxynitrides, the interface's own dipole and the other properties are unchecked.", "properties": {"barrier for holes": {"bar": "missed, with an error in a change of 0.63 eV, where 0.5 was allowed and predicting no change gives 1.03", "least_change_taken_as_resolved": "0.65 eV"}}, "failed": {"barrier for electrons": "an error in a change of 1.63 eV, against a bar of 0.50 and 1.60 for predicting no change"}}, "known_limit": "Against 12 measured cases on GaN and SiC, ten of this method's conduction edges were within about 0.8 eV, as often high as low. MgO's was about 3 eV too low, and that of an oxide of Al and Ti 1.5 eV too high. So a change in the barrier for electrons between insulators was no better than predicting none.", "caveats": ["By our own rule, a cell is partly crystallised if its cations' strongest Bragg peak is over half a perfect crystal's. Glassy ones have 0.15 to 0.4 of it, and some lie between.", "The hybrid's gaps of these glasses can miss those of real films by about 2 eV either way. Silica's is 9.9 eV against a measured 8.9 (Afanas'ev and Stesmans, 2000), and MgO's barriers on GaN are 2.3 eV for holes and 0.1 for electrons, against a measured 1.2 and 2.8 (Supardan and colleagues, 2019)."], "quench_ps": 13.8, "partly_crystallised": false, "density_g_cm3": 6.196, "optical_permittivity_zz": 3.412, "gap_ev": {"r2scan": 3.453, "hse06": 4.376, "dielectric_dependent_pbe0": 5.475, "dielectric_dependent_pbe0_with_vibrations": 5.256}, "cations": {"Ba": {"anions_around": 5.917, "median_bond_angstrom": 2.727}, "Hf": {"anions_around": 5.188, "median_bond_angstrom": 2.04}}, "largest_force_left_ev_angstrom": 0.035, "structure_from_learned_potential": {"lattice_angstrom": [[12.316, 0.0, 0.0], [0.0, 12.316, 0.0], [0.0, 0.0, 12.316]], "sites_fractional": [["O", 0.2066, 0.3432, 0.1727], ["Ba", 0.1623, 0.9526, 0.477], ["Hf", 0.2837, 0.9975, 0.9635], ["O", 0.2154, 0.4731, 0.3716], ["Ba", 0.0267, 0.6455, 0.1954], ["Ba", 0.491, 0.2471, 0.034], ["O", 0.2974, 0.9269, 0.2901], ["O", 0.2929, 0.7434, 0.4809], ["O", 0.2377, 0.6843, 0.1784], ["O", 0.548, 0.4725, 0.8084], ["Ba", 0.7823, 0.7797, 0.0148], ["O", 0.6955, 0.5143, 0.4014], ["Hf", 0.0049, 0.5703, 0.916], ["O", 0.7127, 0.7799, 0.4094], ["Hf", 0.5189, 0.5543, 0.9413], ["Ba", 0.6138, 0.2128, 0.4128], ["Ba", 0.2107, 0.1097, 0.227], ["O", 0.3761, 0.5002, 0.9845], ["Ba", 0.5937, 0.615, 0.2145], ["O", 0.1212, 0.9205, 0.6837], ["Hf", 0.7853, 0.6435, 0.3897], ["Ba", 0.8558, 0.3809, 0.4603], ["O", 0.3374, 0.5334, 0.5706], ["O", 0.6782, 0.9856, 0.0792], ["O", 0.0746, 0.1938, 0.829], ["Hf", 0.0467, 0.8867, 0.01], ["O", 0.5339, 0.6752, 0.5555], ["O", 0.1344, 0.5735, 0.8177], ["Hf", 0.268, 0.7735, 0.3087], ["O", 0.7387, 0.2216, 0.0361], ["Ba", 0.6364, 0.8524, 0.5975], ["O", 0.2789, 0.077, 0.825], ["O", 0.4618, 0.8935, 0.7399], ["O", 0.5689, 0.704, 0.0069], ["O", 0.1891, 0.8693, 0.9116], ["O", 0.3589, 0.0914, 0.0745], ["O", 0.8383, 0.9402, 0.6129], ["O", 0.4241, 0.7031, 0.3093], ["Hf", 0.9258, 0.1592, 0.3208], ["Ba", 0.4895, 0.9477, 0.1714], ["Ba", 0.1155, 0.5981, 0.4913], ["Ba", 0.3039, 0.4641, 0.767], ["O", 0.4318, 0.6796, 0.8361], ["O", 0.0148, 0.3602, 0.6191], ["O", 0.0345, 0.0433, 0.3565], ["Hf", 0.7207, 0.1226, 0.1606], ["O", 0.7816, 0.2531, 0.2718], ["Ba", 0.0772, 0.2897, 0.0178], ["Hf", 0.1099, 0.3586, 0.3037], ["O", 0.2313, 0.2645, 0.4088], ["O", 0.5536, 0.1873, 0.8566], ["O", 0.2334, 0.351, 0.6082], ["O", 0.0474, 0.7124, 0.9882], ["O", 0.8074, 0.6467, 0.2287], ["O", 0.8391, 0.046, 0.2414], ["Ba", 0.2628, 0.6904, 0.9775], ["Ba", 0.9045, 0.8787, 0.33], ["O", 0.9992, 0.4862, 0.0519], ["O", 0.6081, 0.4731, 0.0531], ["O", 0.669, 0.8446, 0.8397], ["Ba", 0.7023, 0.3392, 0.8515], ["O", 0.1118, 0.7685, 0.3614], ["O", 0.2247, 0.12, 0.6041], ["O", 0.9927, 0.4673, 0.311], ["Hf", 0.9615, 0.2724, 0.7447], ["O", 0.9448, 0.3985, 0.846], ["Ba", 0.5823, 0.4708, 0.5981], ["Hf", 0.8079, 0.0939, 0.6052], ["O", 0.4599, 0.301, 0.5322], ["Hf", 0.1261, 0.2481, 0.5457], ["O", 0.0119, 0.2435, 0.2087], ["O", 0.0242, 0.2678, 0.4181], ["O", 0.9052, 0.6325, 0.496], ["Hf", 0.1419, 0.0722, 0.7318], ["O", 0.7634, 0.3912, 0.6516], ["Ba", 0.8199, 0.4108, 0.1482], ["O", 0.1408, 0.0214, 0.0486], ["Hf", 0.4177, 0.6339, 0.4625], ["O", 0.8735, 0.6405, 0.8569], ["O", 0.8299, 0.162, 0.4634], ["O", 0.9267, 0.9243, 0.9148], ["O", 0.6493, 0.0815, 0.5932], ["Ba", 0.9418, 0.8258, 0.7422], ["Ba", 0.4533, 0.1252, 0.6948], ["Hf", 0.5149, 0.8145, 0.8755], ["Ba", 0.336, 0.4958, 0.1983], ["O", 0.8277, 0.1784, 0.7476], ["Ba", 0.8858, 0.5367, 0.6816], ["O", 0.5736, 0.1369, 0.2253], ["O", 0.4422, 0.4852, 0.3878], ["O", 0.9677, 0.8477, 0.1411], ["Hf", 0.3329, 0.386, 0.4786], ["Ba", 0.3, 0.7875, 0.6983], ["O", 0.4107, 0.8891, 0.9796], ["Ba", 0.7196, 0.0473, 0.8843], ["O", 0.0173, 0.1433, 0.6309]]}, "structure_after_r2scan": {"lattice_angstrom": [[12.249, -0.068, 0.014], [-0.068, 12.179, -0.094], [0.014, -0.094, 12.662]], "sites_fractional": [["O", 0.2025, 0.3351, 0.1717], ["Ba", 0.1745, 0.953, 0.4715], ["Hf", 0.2764, 0.0025, 0.9598], ["O", 0.2175, 0.4754, 0.3599], ["Ba", 0.0216, 0.6466, 0.1878], ["Ba", 0.503, 0.2432, 0.036], ["O", 0.2976, 0.9272, 0.2822], ["O", 0.2903, 0.7432, 0.4614], ["O", 0.2343, 0.6857, 0.1649], ["O", 0.5401, 0.4649, 0.8147], ["Ba", 0.7746, 0.7726, 0.012], ["O", 0.6856, 0.5253, 0.4181], ["Hf", 0.9963, 0.5647, 0.9167], ["O", 0.7324, 0.788, 0.4313], ["Hf", 0.4968, 0.5501, 0.9392], ["Ba", 0.617, 0.1903, 0.4256], ["Ba", 0.2119, 0.1106, 0.2247], ["O", 0.3447, 0.5053, 0.9645], ["Ba", 0.5904, 0.5913, 0.2221], ["O", 0.1464, 0.9216, 0.6734], ["Hf", 0.787, 0.6454, 0.3975], ["Ba", 0.8475, 0.3827, 0.4694], ["O", 0.341, 0.5397, 0.5559], ["O", 0.6767, 0.9875, 0.0822], ["O", 0.0955, 0.2013, 0.8236], ["Hf", 0.0369, 0.8936, 0.0154], ["O", 0.5158, 0.6973, 0.5533], ["O", 0.1143, 0.585, 0.8062], ["Hf", 0.2669, 0.7719, 0.2952], ["O", 0.741, 0.2259, 0.0547], ["Ba", 0.6564, 0.8492, 0.6186], ["O", 0.2887, 0.08, 0.8246], ["O", 0.4709, 0.8946, 0.7422], ["O", 0.5557, 0.6996, 0.001], ["O", 0.168, 0.8812, 0.9057], ["O", 0.3566, 0.0906, 0.0703], ["O", 0.8592, 0.9365, 0.6426], ["O", 0.4264, 0.7076, 0.2967], ["Hf", 0.9241, 0.1587, 0.331], ["Ba", 0.4845, 0.9414, 0.1617], ["Ba", 0.1156, 0.6, 0.4789], ["Ba", 0.2835, 0.4676, 0.7571], ["O", 0.4265, 0.677, 0.827], ["O", 0.0149, 0.3596, 0.6216], ["O", 0.0394, 0.0475, 0.362], ["Hf", 0.7193, 0.1195, 0.1701], ["O", 0.7785, 0.2523, 0.2916], ["Ba", 0.0747, 0.2778, 0.0215], ["Hf", 0.1084, 0.3582, 0.3023], ["O", 0.2301, 0.2638, 0.4034], ["O", 0.5711, 0.1837, 0.8614], ["O", 0.2303, 0.3625, 0.5912], ["O", 0.0348, 0.7156, 0.9847], ["O", 0.8001, 0.6405, 0.2391], ["O", 0.8363, 0.0446, 0.2512], ["Ba", 0.2501, 0.6998, 0.964], ["Ba", 0.9103, 0.8771, 0.3296], ["O", 0.0017, 0.4815, 0.0496], ["O", 0.5558, 0.4644, 0.0621], ["O", 0.6653, 0.8452, 0.8519], ["Ba", 0.7086, 0.3458, 0.848], ["O", 0.1101, 0.7689, 0.3489], ["O", 0.2356, 0.1283, 0.5995], ["O", 0.9914, 0.4684, 0.3068], ["Hf", 0.9753, 0.2723, 0.7476], ["O", 0.9495, 0.3988, 0.8457], ["Ba", 0.5721, 0.4842, 0.6056], ["Hf", 0.8262, 0.0883, 0.6172], ["O", 0.4642, 0.3097, 0.5215], ["Hf", 0.1269, 0.2501, 0.5403], ["O", 0.0033, 0.2436, 0.2142], ["O", 0.0211, 0.2768, 0.4205], ["O", 0.9076, 0.6174, 0.4966], ["Hf", 0.1592, 0.0756, 0.7236], ["O", 0.7531, 0.4052, 0.6537], ["Ba", 0.8359, 0.4005, 0.166], ["O", 0.1337, 0.0314, 0.0484], ["Hf", 0.4189, 0.6398, 0.4467], ["O", 0.8592, 0.6255, 0.8666], ["O", 0.8376, 0.1528, 0.4752], ["O", 0.9186, 0.9261, 0.9214], ["O", 0.6658, 0.0697, 0.6079], ["Ba", 0.9832, 0.822, 0.7603], ["Ba", 0.4712, 0.1179, 0.7071], ["Hf", 0.5095, 0.8126, 0.8765], ["Ba", 0.33, 0.4933, 0.1794], ["O", 0.8372, 0.1833, 0.7523], ["Ba", 0.8927, 0.5395, 0.6841], ["O", 0.5723, 0.1291, 0.2336], ["O", 0.4425, 0.4893, 0.3728], ["O", 0.9588, 0.8486, 0.1414], ["Hf", 0.3366, 0.39, 0.4658], ["Ba", 0.3279, 0.7755, 0.6717], ["O", 0.3957, 0.8861, 0.9716], ["Ba", 0.7339, 0.047, 0.8939], ["O", 0.0246, 0.1408, 0.6336]]}, "run_times": ["r²SCAN and HSE06 on the channel's crystal in our DFT code (4 atoms): 11 s on 16 vCPUs (Intel Xeon).", "melt, quench and vibrations of the glass with PET-MAD, 6 runs (96 atoms): 1,616 to 1,726 s each on 4 vCPUs (AMD EPYC).", "r²SCAN relaxation of the glass in our DFT code, 6 runs (96 atoms): 256 to 1,363 s each on 16 vCPUs (AMD EPYC, Intel Xeon).", "levels of the glass in our DFT code, once with HSE06 and twice with dielectric-dependent PBE0, 6 runs (96 atoms): 517 to 951 s each on 16 vCPUs (AMD EPYC).", "melt and quench of the insulator on the channel with PET-MAD, 10 runs (273 atoms): 573 to 1,420 s each on 16 vCPUs (AMD EPYC, Intel Xeon).", "r²SCAN relaxation of the stack in our DFT code, 10 runs (363 atoms): 571 to 1,676 s each on 16 vCPUs (AMD EPYC, Intel Xeon)."]}